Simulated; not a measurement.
{"formula": "Cr3Ir", "space_group": "Pm-3n", "property": "sound speeds, the Debye temperature, and rough estimates of the thermal conductivity", "method": {"name": "Christoffel's equation for sound, starting from the crystal as relaxed in rVV10", "program": "VASP 6.6.1", "in_general": "The elastic constants, from strained cells in the ground state's own method, give the speeds and the Debye temperature. Cahill's model gives the conductivity of a glass, and Slack's formula a rough one for the crystal, with no scattering calculated and the anharmonicity guessed from Poisson's ratio. In our test on 51 measured crystals, with r²SCAN's elastic constants, Slack's was typically off by a factor of 2.6, either way. The ground state's own program gives the stresses. Our own scripts fit the elastic constants to them, and apply the published formulas."}, "caution": "Some of these results are doubtful; see the notes after them.", "values": {"longitudinal_sound_speed_of_a_polycrystal_in_km/s": null, "shear_sound_speed_of_a_polycrystal_in_km/s": null, "Debye_mean_of_the_sound_speeds_in_km/s": null, "highest_sound_speed_in_any_direction_in_km/s": null, "lowest_sound_speed_in_any_direction_in_km/s": null, "acoustic_impedance_of_a_polycrystal_in_MRayl": null, "Debye_temperature_from_the_elastic_constants_in_K": null, "least_lattice_thermal_conductivity_at_300_K_by_Cahill's_model_in_W/(m_K)": null, "lattice_thermal_conductivity_at_300_K_by_Slack's_formula_in_W/(m_K)": null}, "structure": {"cell": {"a": 4.695}, "sites": [["Cr", "6c", 0.25, 0, 0.5], ["Ir", "2a", 0, 0, 0]], "relaxed_in": "rVV10", "starting_structure": "a measured one from the Crystallography Open Database"}, "notes_on_the_results": {"notes": ["Sound, from the elastic constants by VASP's rVV10: not settled, since a strained cell's calculation failed."]}, "run_times": {"this_calculation": ["The learned potential PET-OMat, finite-difference Hessian to precondition DFT's relaxation, 2 runs (8 atoms): 7 to 8 s each on 4 vCPUs (Intel Xeon).", "VASP, rVV10 relaxation in a fixed cell for the elastic constants (8 atoms, 15×15×15 k-mesh, spin-polarised, 4 steps): 4.5 h on 16 vCPUs (AMD EPYC).", "VASP, rVV10 relaxation in a fixed cell for the elastic constants, unfinished (8 atoms, 15×15×15 k-mesh, spin-polarised): 6.0 h on 16 vCPUs (AMD EPYC).", "Together these used 168 vCPU-hours."]}}